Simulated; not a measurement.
{"formula": "C6H8Cl2F3N3", "space_group": "Cmcm", "property": "effective masses", "method": {"name": "r²SCAN+rVV10 without spin–orbit coupling or phonons, as the bare bands' conductivity masses, averaged over each edge's carriers at 300 K", "program": "The DFT code and BoltzTraP2 26.3.1", "known_error": "We have no test on crystals of molecules or on bands as narrow as its electrons', whose masses depend strongly on the functional, and whose real carriers often hop as small polarons."}, "notes": ["A carrier's mass is the harmonic mean over directions.", "The distance to the next band is the least at one k-point, among the states within 0.1 eV of the edge.", "Values are capped at 50 mₑ. A heavier mass is only rough, and the interpolation's noise can make it far too light.", "The remaining notes are on the crystal's structure and ground state.", "In a crystal of molecules, the gap in r²SCAN+rVV10 was typically 35 to 45% narrower than by G₀W₀ in our tests."], "structure": {"cell": {"a": 15.871, "b": 9.518, "c": 6.009}, "sites": [["C", "4c", 0, -0.0144, 0.25], ["C", "4c", 0, 0.2834, 0.25], ["C", "8g", 0.0747, 0.0605, 0.25], ["C", "8g", 0.0756, 0.2056, 0.25], ["H", "8g", 0.0541, 0.482, 0.25], ["H", "8g", 0.2067, 0.2092, 0.25], ["H", "16h", 0.1622, 0.3398, 0.1072], ["N", "4c", 0, 0.425, 0.25], ["N", "8g", 0.1556, 0.2784, 0.25], ["Cl", "8g", 0.1687, 0.6263, 0.25], ["F", "4c", 0, 0.8458, 0.25], ["F", "8g", 0.1471, -0.0106, 0.25]], "relaxed_in": "r²SCAN+rVV10", "starting_structure": "a calculated one from the Materials Cloud three-dimensional crystals database, as copied in the data set Massive Atomic Diversity"}, "values": {"electron_mass_mₑ": 8.0, "electron_masses_by_direction_mₑ": {"along c": 3.0, "along a": 37, "along b": "over 50"}, "electron_density_of_states_mass_mₑ": 7.8, "effective_density_of_conduction_states_at_300_K_per_cm3": 5.4e+20, "conduction_bottom_at": "Γ", "distance_to_the_next_conduction_band_eV": 0.14, "hole_mass_mₑ": 1.3, "hole_masses_by_direction_mₑ": {"along b": 0.82, "along c": 0.89, "along a": "over 50"}, "hole_density_of_states_mass_mₑ": 2.7, "effective_density_of_valence_states_at_300_K_per_cm3": 1.1e+20, "valence_top_at": "Γ", "distance_to_the_next_valence_band_eV": 0.95}, "ground_state": {"method": "r²SCAN+rVV10", "program": "dft", "energy_above_hull_meV_per_atom": 192, "magnetic_order": "none"}, "notes_on_the_results": {"notes": ["Electrons, whose edge lies at Γ: 2.97 mₑ along c, 36.7 along a and 92 along b, with a harmonic mean of 8.01. Their density-of-states mass, with all bands and valleys, is 7.76 mₑ. At the edge's own wavevector, the next band lies 0.14 eV higher. Among the states within 0.1 eV of the edge, that vertical distance is no smaller.", "Holes, whose edge lies at Γ: 0.82 mₑ along b, 0.89 along c and over 2200 along a, with a harmonic mean of 1.28. Their density-of-states mass, with all bands and valleys, is 2.66 mₑ. At the edge's own wavevector, the next band lies 1.19 eV lower. Among the states within 0.1 eV of the edge, that vertical distance falls to about 0.95 eV."]}, "run_times": {"this_property": ["r²SCAN+rVV10 single point with band energies, 6 runs (44 atoms, 24 k-points): from 7 s (bands at 1 k-point) to 32 s (bands at 320 k-points) on 16 vCPUs (AMD EPYC), summing to 2.0 min.", "BoltzTraP2, band interpolation and Boltzmann transport (44 atoms, 3 bands, 421 irreducible k-points): 2 s on 4 vCPUs (AMD EPYC).", "Together these used 32 vCPU-minutes."]}}